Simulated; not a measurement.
{"film": "amorphous InGaZnO₄ of low density (5.24 g/cm³)", "defect": "one added H", "series": "Added H atoms in amorphous InGaZnO₄ of low density (5.24 g/cm³), from site to site", "method": "Plane-wave PAW DFT in our DFT code, at the one k-point (¼, ¼, ¼) and at the film's own fixed lattice. r²SCAN found the structures, with the middle of a smooth cutoff at 330 eV in the searches and then at 540 eV. HSE06, DD-PBE0 and HISS are single points at those structures, at 510 eV. DD-PBE0 has 1/ε∞ = 0.307 of exact exchange, by the film's calculated ε∞, and HISS is a double range-separated hybrid. An even number of electrons was relaxed without spin, and then tested for a lower magnetic state in r²SCAN, but in the hybrids only at saddles with a narrow gap. \"HSE06, relaxed\" is no single point, but has each structure converged again in HSE06. At each charge DFT relaxed starting structures about the site, and for a full shell that stayed there a learned potential proposed more. The lowest form at the site was taken, which needn't be the lowest in the cell. Where hops were searched, it then settled, step by step, into any lower minimum that it reaches with its electrons kept, either over less than 0.2 eV or, if that minimum is no hop away, by a way no higher than its lowest hop. Values are for the settled form unless they say otherwise. H was searched throughout one sphere, of radius 3.5 Å about an O, so its forms lie at different places. At +1 it's a hydroxyl. At −1 it was searched as H⁻ on metal, and separately as a hydroxyl beside two electrons that metals trap within 4.2 Å of the H, and a level takes the lower of those in each method unless it says otherwise. That second search mostly began by drawing two metals together as the O between them made way. It had no learned potential, hops or settling, so how fast its form arises is unknown, and charge 0 wasn't started from it. A hop moves an O or H by over 1.5 Å to another site, or changes what an H is bonded to. It keeps any trapped electrons at every minimum and saddle on its way, and in r²SCAN has a barrier back of at least 0.15 eV. Its barrier is r²SCAN's highest saddle over the start, with no zero-point energy or correction for images. Where it has several, those within 0.1 eV of that one were tested too, and some lower ones, as where its prefactor is large. Its rate adds the waiting time over any of them that lengthens the wait by a quarter or more in some method. An untested one may still be the slowest. A rate is along that one way, and counts no time in any minimum but the start. A hop's end may fall further. A single hop may be undone, so these aren't the activation energies of diffusion. Climbing-image nudged elastic bands (NEBs) ran towards the likeliest neighbouring minima. A saddle was sought at each hump, and any that converged was relaxed down both sides, until saddles, or NEBs with no hump, joined the two ends, or a few rounds had run. The lowest hops found are given, with each sort of end in turn. Rates are from harmonic transition-state theory with quantum modes and no thermal expansion, times Skodje and Truhlar's tunnelling factor for a parabolic barrier. A prefactor is one saddle's rate divided by exp(−barrier/kT), so it includes the zero-point energy, which the barrier leaves out. Every method's rate has r²SCAN's prefactor, in which any other mode within 15 cm⁻¹ of zero counts as 15. The modes are the whole cell's, at the lower cutoff. Structures and charges are r²SCAN's. In, Ga and Zn count as bonded to O within 2.65, 2.35 and 2.5 Å, and to H within 2.45, 2.2 and 2.25. A bond to O is broken or made if it passes that by 0.15 Å on both sides. Coordinates are in Å from the O, the vacant site, the H or the middle of two H.", "film's_making": "The film is modelled by 8 cubic, periodic and stoichiometric cells of 168 atoms, with no surface and no hydrogen of their own. A learned potential cooled each from a melt, at 10 K/ps from 1,900 to 700 K, in a swollen box that it then released, which left it less dense, with wider voids. r²SCAN relaxed the cells to zero pressure, though a cube keeps a shear stress of about 1 GPa, and aged them: it put a vacancy (neutral, and +2) or a proton at each O, or a hydride beside each metal atom, relaxed, undid that and relaxed again, and kept any form that was over 0.04 eV lower with no O–O or metal–metal bond. A wider search can still find lower ones. A sputtered or ALD film isn't made so, and its structure may differ.", "known_errors": "At 34 sites r²SCAN's search was repeated with twice the effort and another seed. Of their 50 lowest barriers, 37 stayed within 0.05 eV. The rest moved by a median of 24%, and three several-fold, mostly as the defect began in another form. At the full cutoff and with opposite finite differences, 12 hops' r²SCAN prefactors moved by 0.08 of a decade (root mean square; 20%), but the harmonic approximation itself wasn't tested. Converged again in cells eight times as large, in r²SCAN at the lower cutoff, 61 barriers moved by 0.10 eV (root mean square; 12% of their mean), and most where the defect rearranges the film widely. Nine more had saddles whose filled level lay over r²SCAN's conduction edge or within 0.3 eV of it, and at least four of those ionised. Even with their electrons kept at the defect, the nine fell by 25% on average (17% in HSE06 at those structures), and two by over 75%. At the same structures, 31 r²SCAN barriers differed in VASP by 0.05 eV (root mean square; 6%). Against the RPA at the same structures, 36 barriers of defects with H were on average 12% lower in r²SCAN, and 7 to 8% in HSE06 and DD-PBE0, while HISS's scattered by 12%. For 24 of bare vacancies, the root mean square difference was 5% in HSE06 and DD-PBE0, 10% in r²SCAN and 14% in HISS. ", "lab_check": "We found no measurement of single hops in a film, or of H⁻'s, so only H⁺'s long-range diffusion was tested. For H⁺ in crystalline In₂O₃, HSE06's diffusivity at 450 °C was 6 times the measured one, within our bar of 30 times, but its activation energy was 44% (0.21 eV) too high, which misses our bar of 25%. In amorphous InGaZnO₄, HSE06's diffusivity (a geometric mean of eight cells) was off from four measured ones by a factor of 12 (from the logarithms' root mean square), within the bar of 30, being about 12 times too low at 100 °C and 19 times too high at 400. Its activation energy was 54% (0.44 eV) over the slope through those four, which misses the bar of 25%, and the other methods' were 46 to 68% over. The search was widened after the first comparison, in which HSE06 had a factor of 14 and 61%. The four are from one study, by way of a later paper's figure, of films rich in H whose ratio we took to be 1:1:1, and don't lie on one line: deuterium's slope up to 200 °C is 0.89 eV, and H's from 300 °C is 1.29. In crystalline ZnO, where we set no bar as measured slopes disagree, HSE06's diffusivity at 300 °C was about 85 times two measured ones, which traps may lower. Models of films' anneals and transistors' drift that were built on like calculations have missed their tests against measurements.", "cell": {"atoms": "In24 Ga24 Zn24 O96", "side_Å": 13.49, "film's_density_g/cm³": 5.24}, "site": "cell 6, site 162, an O that was chosen at random, apart from its cell's others", "charges": [{"charge": "+1", "start": {"hydrogen_is": "a hydroxyl", "hydrogen": [{"nearest_O_Å": 0.966, "next_O_Å": 2.39, "between_those_O_Å": 2.86, "nearest_O's_metals": "Zn at 1.96 Å (4 O), In at 2.13 Å (5 O)", "Bader_charge_e": 0.6}]}, "search": "18 relaxations at neighbouring places, 16 NEBs and 18 saddles, after pooling with another search in this cell", "hops": [{"hop": "the proton moves to another O", "saddles_on_the_way": 2, "at_the_highest": "a rearrangement on the way", "H_moves_Å": [3.68], "film's_change": {"furthest_move": "O by 1.05 Å", "move_over_0.5_Å": "2 O and 3 Zn", "bonds_broken": "1 Zn–O", "bonds_made": "3 Zn–O"}, "saddle": {"its_unstable_mode_moves_most": "O", "hydrogen": [{"nearest_O_Å": 0.987, "next_O_Å": 2.05, "between_those_O_Å": 2.92, "nearest_O's_metals": "Ga at 1.88 Å (4 O), Ga at 1.95 Å (4 O)", "Bader_charge_e": 0.64}], "moving_O's_metals": "Ga at 1.80 Å (4 O), Zn at 1.89 Å (3 O)", "atoms_within_3.5_Å_of_the_moving_O_xyz": "O 0.00 0.00 0.00; Ga -0.47 -1.49 0.90; Zn 1.28 1.14 -0.80; H -1.49 0.12 -1.40; Zn -0.16 0.85 2.63; O -1.03 -0.84 2.55; O -1.72 0.05 -2.36; O -1.96 -2.20 -0.13; O 0.87 1.53 -2.64; O 2.94 1.33 0.18; O 0.49 -1.56 -2.89; Ga -0.03 0.14 -3.33; Zn -0.93 -2.54 -1.96; O 0.37 -3.05 1.40; Zn 2.80 0.51 1.91", "imaginary_wavenumber_cm⁻¹": 73}, "end": {"hydrogen_is": "a hydroxyl", "hydrogen": [{"nearest_O_Å": 0.981, "next_O_Å": 1.94, "between_those_O_Å": 2.84, "nearest_O's_metals": "Ga at 1.90 Å (4 O), Zn at 2.15 Å (4 O)", "Bader_charge_e": 0.61}]}, "end_over_the_start_eV": {"r²SCAN": 0.36, "HSE06": 0.46, "DD-PBE0": 0.49, "HISS": 0.56, "HSE06, relaxed": 0.46}, "barrier_eV": {"r²SCAN": 0.92, "HSE06": 1.01, "DD-PBE0": 1.03, "HISS": 1.06, "HSE06, relaxed": 1.01}, "barrier's_range_across_methods": {"eV": 0.14, "percent_of_their_mean": 14}, "zero-point_change_eV": -0.02, "rates": {"100 °C": {"prefactor_THz": 9.6, "log10_of_the_rate_per_second": {"r²SCAN": 0.5, "HSE06": -0.6, "DD-PBE0": -0.9, "HISS": -1.3, "HSE06, relaxed": -0.6}, "range_in_decades": 1.9, "H's_rate_over_D's": 1.1}, "250 °C": {"prefactor_THz": 8.5, "log10_of_the_rate_per_second": {"r²SCAN": 4.1, "HSE06": 3.2, "DD-PBE0": 3.0, "HISS": 2.7, "HSE06, relaxed": 3.2}, "range_in_decades": 1.3, "H's_rate_over_D's": 1.1}, "400 °C": {"prefactor_THz": 7.9, "log10_of_the_rate_per_second": {"r²SCAN": 6.0, "HSE06": 5.4, "DD-PBE0": 5.2, "HISS": 5.0, "HSE06, relaxed": 5.4}, "range_in_decades": 1.0, "H's_rate_over_D's": 1.1}}}, {"hop": "the proton moves to another O", "saddles_on_the_way": 1, "H_moves_Å": [3.54], "film's_change": {"furthest_move": "Zn by 0.75 Å", "move_over_0.5_Å": "1 Zn and 1 O", "bonds_made": "2 Zn–O"}, "saddle": {"its_unstable_mode_moves_most": "H", "hydrogen": [{"nearest_O_Å": 1.13, "next_O_Å": 1.34, "between_those_O_Å": 2.35, "nearest_O's_metals": "Ga at 1.91 Å (4 O), In at 2.10 Å (5 O), In at 2.21 Å (5 O)", "Bader_charge_e": 0.61}], "atoms_within_3.5_Å_of_the_moving_H_xyz": "H 0.00 0.00 0.00; O -0.07 1.13 -0.08; O -0.52 -1.08 0.61; In -2.10 0.33 0.27; Zn 1.62 -1.08 1.19; Ga 0.55 1.77 1.61; O 2.35 -1.26 -0.70; O 1.87 0.61 2.04; Zn -1.21 -2.72 -0.19; In 0.87 2.65 -1.18; O -1.99 -1.92 -1.78; O -0.94 1.88 2.60; O 2.75 1.66 -1.18; O -2.63 1.63 -1.53", "imaginary_wavenumber_cm⁻¹": 762}, "end": {"hydrogen_is": "a hydroxyl", "hydrogen": [{"nearest_O_Å": 0.976, "next_O_Å": 2.32, "between_those_O_Å": 2.66, "nearest_O's_metals": "Ga at 1.97 Å (4 O), In at 2.13 Å (5 O), In at 2.25 Å (5 O)", "Bader_charge_e": 0.61}]}, "end_over_the_start_eV": {"r²SCAN": 1.05, "HSE06": 1.19, "DD-PBE0": 1.23, "HISS": 1.34, "HSE06, relaxed": 1.2}, "barrier_eV": {"r²SCAN": 1.27, "HSE06": 1.38, "DD-PBE0": 1.42, "HISS": 1.53, "HSE06, relaxed": 1.38}, "barrier's_range_across_methods": {"eV": 0.26, "percent_of_their_mean": 18}, "zero-point_change_eV": -0.12, "rates": {"100 °C": {"prefactor_THz": 510.0, "log10_of_the_rate_per_second": {"r²SCAN": -2.5, "HSE06": -3.9, "DD-PBE0": -4.4, "HISS": -6.0, "HSE06, relaxed": -3.9}, "range_in_decades": 3.5, "H's_rate_over_D's": 3.7}, "250 °C": {"prefactor_THz": 160.0, "log10_of_the_rate_per_second": {"r²SCAN": 2.0, "HSE06": 0.9, "DD-PBE0": 0.6, "HISS": -0.5, "HSE06, relaxed": 0.9}, "range_in_decades": 2.5, "H's_rate_over_D's": 2.7}, "400 °C": {"prefactor_THz": 90.0, "log10_of_the_rate_per_second": {"r²SCAN": 4.4, "HSE06": 3.6, "DD-PBE0": 3.4, "HISS": 2.5, "HSE06, relaxed": 3.6}, "range_in_decades": 1.9, "H's_rate_over_D's": 2.2}}}, {"hop": "the proton moves to another O", "saddles_on_the_way": 1, "H_moves_Å": [2.13], "film's_change": {"furthest_move": "Zn by 1.20 Å", "move_over_0.5_Å": "2 Zn and 2 O", "bonds_made": "4 Zn–O"}, "saddle": {"its_unstable_mode_moves_most": "H", "hydrogen": [{"nearest_O_Å": 1.244, "next_O_Å": 1.27, "between_those_O_Å": 2.43, "nearest_O's_metals": "Ga at 1.85 Å (4 O), Zn at 2.03 Å (4 O), Zn at 2.24 Å (5 O)", "Bader_charge_e": 0.61}], "atoms_within_3.5_Å_of_the_moving_H_xyz": "H 0.00 0.00 0.00; O 1.10 -0.45 0.36; O -0.76 0.44 -0.91; Zn 1.22 1.10 -1.24; Ga 0.84 -2.12 -0.40; Zn -1.33 -1.01 -2.08; O -0.69 -2.68 0.47; O 0.57 -1.86 -2.27; Zn 1.96 -0.58 2.20; O 1.77 2.47 0.01; In -2.02 2.05 -1.74; O -0.09 2.86 -1.98", "imaginary_wavenumber_cm⁻¹": 1264}, "end": {"hydrogen_is": "a hydroxyl", "hydrogen": [{"nearest_O_Å": 0.974, "next_O_Å": 2.29, "between_those_O_Å": 2.96, "nearest_O's_metals": "Ga at 1.88 Å (4 O), Zn at 2.00 Å (4 O)", "Bader_charge_e": 0.6}]}, "end_over_the_start_eV": {"r²SCAN": 0.82, "HSE06": 0.99, "DD-PBE0": 1.03, "HISS": 1.19, "HSE06, relaxed": 1.0}, "barrier_eV": {"r²SCAN": 1.35, "HSE06": 1.58, "DD-PBE0": 1.66, "HISS": 1.91, "HSE06, relaxed": 1.58}, "barrier's_range_across_methods": {"eV": 0.56, "percent_of_their_mean": 34}, "zero-point_change_eV": -0.18, "rates": {"100 °C": {"prefactor_THz": 1800.0, "log10_of_the_rate_per_second": {"r²SCAN": -3.0, "HSE06": -6.0, "DD-PBE0": -7.2, "HISS": -10.5, "HSE06, relaxed": -6.1}, "range_in_decades": 7.5, "H's_rate_over_D's": 7.3}, "250 °C": {"prefactor_THz": 230.0, "log10_of_the_rate_per_second": {"r²SCAN": 1.3, "HSE06": -0.8, "DD-PBE0": -1.7, "HISS": -4.0, "HSE06, relaxed": -0.9}, "range_in_decades": 5.4, "H's_rate_over_D's": 3.6}, "400 °C": {"prefactor_THz": 90.0, "log10_of_the_rate_per_second": {"r²SCAN": 3.8, "HSE06": 2.1, "DD-PBE0": 1.5, "HISS": -0.4, "HSE06, relaxed": 2.1}, "range_in_decades": 4.2, "H's_rate_over_D's": 2.7}}}, {"hop": "the proton moves to another O", "saddles_on_the_way": 1, "H_moves_Å": [2.42], "film's_change": {"furthest_move": "Zn by 0.74 Å", "move_over_0.5_Å": "1 Zn and 1 O", "bonds_made": "2 Zn–O"}, "saddle": {"its_unstable_mode_moves_most": "H", "hydrogen": [{"nearest_O_Å": 1.237, "next_O_Å": 1.26, "between_those_O_Å": 2.45, "nearest_O's_metals": "Ga at 1.83 Å (4 O), Zn at 1.92 Å (4 O)", "Bader_charge_e": 0.61}], "atoms_within_3.5_Å_of_the_moving_H_xyz": "H 0.00 0.00 0.00; O 0.06 1.11 0.54; O 0.09 -0.84 -0.94; Ga 1.33 1.80 -0.58; In -1.16 0.43 -2.17; Zn 2.25 -0.87 -0.88; O 0.67 1.41 -2.26; O 2.84 0.83 -0.17; Zn -0.09 1.95 2.27; Zn -0.53 -2.55 -1.84; O -2.47 1.79 -1.06", "imaginary_wavenumber_cm⁻¹": 1188}, "end": {"hydrogen_is": "a hydroxyl", "hydrogen": [{"nearest_O_Å": 0.97, "next_O_Å": 2.7, "between_those_O_Å": 2.88, "nearest_O's_metals": "Ga at 1.90 Å (4 O), Zn at 1.99 Å (4 O), In at 2.50 Å (5 O)", "Bader_charge_e": 0.61}]}, "end_over_the_start_eV": {"r²SCAN": 0.84, "HSE06": 0.96, "DD-PBE0": 0.99, "HISS": 1.09, "HSE06, relaxed": 0.96}, "barrier_eV": {"r²SCAN": 1.44, "HSE06": 1.48, "DD-PBE0": 1.56, "HISS": 1.67, "HSE06, relaxed": 1.49}, "barrier's_range_across_methods": {"eV": 0.23, "percent_of_their_mean": 15}, "zero-point_change_eV": -0.15, "rates": {"100 °C": {"prefactor_THz": 1700.0, "log10_of_the_rate_per_second": {"r²SCAN": -4.3, "HSE06": -4.8, "DD-PBE0": -5.8, "HISS": -7.4, "HSE06, relaxed": -4.9}, "range_in_decades": 3.1, "H's_rate_over_D's": 6.8}, "250 °C": {"prefactor_THz": 310.0, "log10_of_the_rate_per_second": {"r²SCAN": 0.6, "HSE06": 0.2, "DD-PBE0": -0.5, "HISS": -1.6, "HSE06, relaxed": 0.1}, "range_in_decades": 2.2, "H's_rate_over_D's": 3.6}, "400 °C": {"prefactor_THz": 140.0, "log10_of_the_rate_per_second": {"r²SCAN": 3.3, "HSE06": 3.0, "DD-PBE0": 2.5, "HISS": 1.6, "HSE06, relaxed": 3.0}, "range_in_decades": 1.7, "H's_rate_over_D's": 2.7}}}]}, {"charge": "−1", "start": {"hydrogen_is": "H on metal", "hydrogen": [{"nearest_O_Å": 2.68, "its_metals": "Ga at 1.63 Å (3 O), Zn at 1.75 Å (3 O)", "Bader_charge_e": -0.42}]}, "search": "22 relaxations at neighbouring places, 18 NEBs and 24 saddles", "ionising": "It can give electrons to the conduction band, as it becomes a hydroxyl. In r²SCAN the lowest such way found has its top 1.36 eV over the start. That is only an upper bound, and has no rate, since the band lies well over its true edge at this k-point.", "hops": [{"hop": "H moves among the metals", "saddles_on_the_way": 1, "H_moves_Å": [1.96], "film's_change": {"furthest_move": "O by 0.94 Å", "move_over_0.5_Å": "1 O", "bonds_broken": "1 Ga–O", "bonds_made": "1 Ga–O and 1 Zn–O"}, "saddle": {"its_unstable_mode_moves_most": "H", "hydrogen": [{"nearest_O_Å": 2.497, "its_metals": "Zn at 1.73 Å (3 O), In at 2.24 Å (5 O)", "Bader_charge_e": -0.47}], "atoms_within_3.5_Å_of_the_moving_H_xyz": "H 0.00 0.00 0.00; Zn 1.60 0.02 -0.65; In -1.80 1.33 0.17; O -0.37 2.20 -1.12; O -1.37 0.41 2.09; O 1.43 -1.98 -0.86; Ga 1.33 -2.21 0.92; In -0.61 0.76 -2.73; O 1.47 0.73 -2.50; Ga -1.81 -1.38 1.95; O -0.26 -2.42 1.78; O 2.72 1.43 0.06; O -2.53 0.61 -1.67; O -0.79 -1.34 -2.75; O -2.72 -1.79 0.41; In -2.51 -1.59 -1.64; In 1.59 3.04 -0.67", "imaginary_wavenumber_cm⁻¹": 55}, "end": {"hydrogen_is": "H on metal", "hydrogen": [{"nearest_O_Å": 2.515, "its_metals": "In at 1.89 Å (5 O), In at 2.22 Å (5 O)", "Bader_charge_e": -0.47}]}, "end_over_the_start_eV": {"r²SCAN": 0.64, "HSE06": 0.64, "DD-PBE0": 0.66, "HISS": 0.72, "HSE06, relaxed": 0.64}, "barrier_eV": {"r²SCAN": 0.85, "HSE06": 0.86, "DD-PBE0": 0.86, "HISS": 0.89, "HSE06, relaxed": 0.87}, "barrier's_range_across_methods": {"eV": 0.05, "percent_of_their_mean": 5}, "zero-point_change_eV": -0.06, "rates": {"100 °C": {"prefactor_THz": 45.0, "log10_of_the_rate_per_second": {"r²SCAN": 2.2, "HSE06": 2.1, "DD-PBE0": 2.1, "HISS": 1.6, "HSE06, relaxed": 2.0}, "range_in_decades": 0.6, "H's_rate_over_D's": 1.5}, "250 °C": {"prefactor_THz": 32.0, "log10_of_the_rate_per_second": {"r²SCAN": 5.3, "HSE06": 5.2, "DD-PBE0": 5.2, "HISS": 4.9, "HSE06, relaxed": 5.2}, "range_in_decades": 0.4, "H's_rate_over_D's": 1.3}, "400 °C": {"prefactor_THz": 28.0, "log10_of_the_rate_per_second": {"r²SCAN": 7.1, "HSE06": 7.0, "DD-PBE0": 7.0, "HISS": 6.7, "HSE06, relaxed": 7.0}, "range_in_decades": 0.3, "H's_rate_over_D's": 1.2}}}, {"hop": "from H on metal to a hydroxyl", "saddles_on_the_way": 1, "H_moves_Å": [2.91], "film's_change": {"furthest_move": "O by 0.93 Å", "move_over_0.5_Å": "2 O, 1 In and 1 Zn", "bonds_broken": "1 In–O, 1 Ga–O and 1 Zn–O", "bonds_made": "1 In–O"}, "saddle": {"its_unstable_mode_moves_most": "H", "hydrogen": [{"nearest_O_Å": 1.348, "next_O_Å": 2.65, "between_those_O_Å": 2.95, "nearest_O's_metals": "Ga at 1.95 Å (3 O), Ga at 2.02 Å (5 O), In at 2.11 Å (6 O)", "its_metals": "Ga at 1.73 Å (3 O), Zn at 1.74 Å (3 O)", "Bader_charge_e": 0.05}], "atoms_within_3.5_Å_of_the_moving_H_xyz": "H 0.00 0.00 0.00; O -0.17 -1.33 0.09; Ga 0.08 -0.27 1.71; Zn 0.84 1.52 0.15; In -0.57 -1.63 -1.96; O -1.85 0.07 -1.89; O 0.39 2.15 -1.67; O 2.85 0.38 -0.35; O 1.71 -0.37 2.46; O -1.34 -0.89 2.67; O 1.38 -0.60 -2.78; Ga 0.42 -3.26 0.23; In -1.70 2.17 -1.89; Ga 1.27 1.25 -2.97; O 1.49 -2.85 -1.30", "imaginary_wavenumber_cm⁻¹": 1197}, "end": {"hydrogen_is": "a hydroxyl", "hydrogen": [{"nearest_O_Å": 0.974, "next_O_Å": 2.25, "between_those_O_Å": 3.09, "nearest_O's_metals": "Ga at 2.04 Å (3 O), Ga at 2.07 Å (5 O), In at 2.25 Å (5 O)", "Bader_charge_e": 0.59}], "trapped_electrons": {"of_the_highest_filled_level": "Ga with 3 O has 22% (and gains 0.71 e), Zn with 2 O has 20% (and gains 0.45 e)", "closest_of_those_metals": "Ga–Zn at 2.29 Å, against 2.93 in the perfect film"}}, "end_over_the_start_eV": {"r²SCAN": 0.28, "HSE06": 0.2, "DD-PBE0": 0.24, "HISS": 0.26, "HSE06, relaxed": 0.19}, "barrier_eV": {"r²SCAN": 1.71, "HSE06": 1.84, "DD-PBE0": 1.94, "HISS": 2.12, "HSE06, relaxed": 1.83}, "barrier's_range_across_methods": {"eV": 0.4, "percent_of_their_mean": 21}, "zero-point_change_eV": -0.11, "rates": {"100 °C": {"prefactor_THz": 590.0, "log10_of_the_rate_per_second": {"r²SCAN": -8.4, "HSE06": -10.0, "DD-PBE0": -11.4, "HISS": -13.8, "HSE06, relaxed": -10.0}, "range_in_decades": 5.4, "H's_rate_over_D's": 3.6}, "250 °C": {"prefactor_THz": 180.0, "log10_of_the_rate_per_second": {"r²SCAN": -2.3, "HSE06": -3.4, "DD-PBE0": -4.4, "HISS": -6.1, "HSE06, relaxed": -3.4}, "range_in_decades": 3.9, "H's_rate_over_D's": 2.1}, "400 °C": {"prefactor_THz": 110.0, "log10_of_the_rate_per_second": {"r²SCAN": 1.2, "HSE06": 0.3, "DD-PBE0": -0.5, "HISS": -1.8, "HSE06, relaxed": 0.3}, "range_in_decades": 3.0, "H's_rate_over_D's": 1.8}}}]}], "note_on_the_runs": "A run of rough relaxations has up to four, with the time of all and the steps of the longest.", "run_times": ["rough r²SCAN relaxations of a search, in our DFT code, 11 runs (169 atoms): 169 to 638 s each on 8 vCPUs (AMD EPYC).", "rough r²SCAN bands, with their saddles and descents, in our DFT code, 34 runs (169 atoms): 172 to 1,930 s each on 8 vCPUs (AMD EPYC, AMD EPYC 9755).", "a rough r²SCAN saddle and its descents, in our DFT code, 2 runs (169 atoms): 458 to 664 s each on 4 vCPUs (AMD EPYC, Intel Xeon).", "r²SCAN saddle search and single point, in our DFT code, 7 runs (169 atoms): 330 to 537 s each on 8 vCPUs (AMD EPYC, AMD EPYC 9755).", "single points in HSE06, DD-PBE0, HISS, with the search for lower states, in our DFT code, 2 runs (169 atoms): 41 s each on one H100.", "HSE06 saddle search and single point, in our DFT code (169 atoms): 36 s on one H100.", "r²SCAN relaxation and single point, in our DFT code, 6 runs (169 atoms): 257 to 472 s each on 8 vCPUs (AMD EPYC, AMD EPYC 9755).", "HSE06 relaxation and single point, in our DFT code (169 atoms): 26 s on one H100.", "the whole cell's rough r²SCAN force constants, by finite differences, in our DFT code, 7 runs (169 atoms): 186 to 253 s each on one H200.", "the whole cell's rough r²SCAN force constants, by finite differences, in our DFT code (169 atoms): 198 s on one H100.", "single points in HSE06, DD-PBE0, HISS, with the search for lower states, in our DFT code, 10 runs (169 atoms): 39 to 62 s each on one H200.", "HSE06 saddle search and single point, in our DFT code, 5 runs (169 atoms): 35 to 44 s each on one H200.", "HSE06 relaxation and single point, in our DFT code, 5 runs (169 atoms): 23 to 30 s each on one H200."]}